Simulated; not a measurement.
{"formula": "AgBi5Nb4O18", "space_group": "Cm", "property": "effective masses", "method": {"name": "r²SCAN without spin–orbit coupling or phonons, as the bare bands' conductivity masses, averaged over each edge's carriers at 300 K", "program": "The DFT code and BoltzTraP2 26.3.1"}, "notes": ["A carrier's mass is the harmonic mean over directions.", "The distance to the next band is the least at one k-point, among the states within 0.1 eV of the edge.", "Spin–orbit coupling on its heavy atoms can change the masses markedly.", "Values are capped at 50 mₑ. A heavier mass is only rough, and the interpolation's noise can make it far too light.", "Coordinates of k are in the reciprocal axes of the conventional cell.", "The remaining notes are on the crystal's structure and ground state.", "r²SCAN puts Cu's and Ag's filled d levels too high, so such a compound's gap is typically 0.8 to 1.5 eV too narrow, and can close.", "With spin–orbit coupling a gap in r²SCAN is usually too narrow, so it needn't be nearer the real one than the gap without."], "caution": "Some of these results are doubtful; see the notes after them.", "values": {"electron_mass_mₑ": 1.6, "electron_masses_by_direction_mₑ": {"at 21° from [10−1]": 0.82, "at 21° from [101]": 1.5, "along b": "over 50"}, "electron_density_of_states_mass_mₑ": 2.6, "effective_density_of_conduction_states_at_300_K_per_cm3": 1e+20, "conduction_bottom_at": "zone-boundary point k = (0, 1, 0)", "distance_to_the_next_conduction_band_eV": 0.0, "hole_mass_mₑ": 5.3, "hole_masses_by_direction_mₑ": {"along a": 1.8, "normal to the ab plane": "over 50", "along b": "over 50"}, "hole_density_of_states_mass_mₑ": 9.3, "effective_density_of_valence_states_at_300_K_per_cm3": 7.1e+20, "valence_top_at": "zone-boundary point k = (0.5, 0.5, 0)", "distance_to_the_next_valence_band_eV": 0.11}, "structure": {"cell": {"a": 5.502, "b": 25.062, "c": 5.548, "beta": 90.82}, "sites": [["Ag", "2a", 0.0002, 0, -0.0003], ["Bi", "2a", 0.4825, 0, 0.538], ["Bi", "4b", 0.0414, 0.3008, 0.5609], ["Bi", "4b", 0.4865, 0.2999, 0.0598], ["Nb", "4b", 0.0022, 0.0837, 0.4867], ["Nb", "4b", 0.5, 0.0849, 0.9927], ["O", "2a", 0.0877, 0, 0.4424], ["O", "2a", 0.4477, 0, 0.9347], ["O", "4b", 0.0815, 0.3434, 0.9502], ["O", "4b", 0.222, 0.0917, 0.1744], ["O", "4b", 0.2238, 0.4317, 0.2484], ["O", "4b", 0.2465, 0.2506, 0.2743], ["O", "4b", 0.2783, 0.2494, 0.7763], ["O", "4b", 0.2974, 0.4339, 0.7417], ["O", "4b", 0.3153, 0.0841, 0.6621], ["O", "4b", 0.4452, 0.343, 0.4717]], "relaxed_in": "r²SCAN", "starting_structure": "a calculated one from the Materials Project"}, "ground_state": {"method": "r²SCAN", "program": "dft", "energy_above_hull_meV_per_atom": 10, "magnetic_order": "none"}, "notes_on_the_results": {"notes": ["Electrons, whose edge lies at the zone-boundary point k = (0, 1, 0): 0.82 mₑ at 21° from [10−1], 1.51 at 21° from [101] and 110 along b, with a harmonic mean of 1.58. Their density-of-states mass, with all bands and valleys, is 2.58 mₑ. At the edge's own wavevector, the next band lies 0.03 eV higher. Among the states within 0.1 eV of the edge, that vertical distance falls to zero.", "Holes, whose edge lies at the zone-boundary point k = (0.5, 0.5, 0): 1.83 mₑ along a, 53 normal to the ab plane and 1500 along b, with a harmonic mean of 5.30. Their density-of-states mass, with all bands and valleys, is 9.29 mₑ. At the edge's own wavevector, the next band lies 0.21 eV lower. Among the states within 0.1 eV of the edge, that vertical distance falls to about 0.11 eV.", "HSE06 puts the valence top at zone-boundary point k = (0.5, 0.5, −0.5), so the holes' masses may differ from these."], "on_the_method": {"known_error": "We have no test on bands as narrow as its holes', whose masses depend strongly on the functional, and whose real carriers often hop as small polarons."}}, "run_times": {"this_property": ["r²SCAN single point with band energies, 5 runs (28 atoms, 36 k-points): from 25 s (bands at 62 k-points) to 2.2 min (bands at 320 k-points) on 16 vCPUs (AMD EPYC), summing to 7.3 min.", "r²SCAN single point with band energies (28 atoms, 36 k-points, bands at 1 k-point): 31 s on 4 vCPUs (AMD EPYC).", "BoltzTraP2, band interpolation and Boltzmann transport (28 atoms, 6 bands, 552 irreducible k-points): 5 s on 4 vCPUs (AMD EPYC).", "Together these used 2.0 vCPU-hours."]}}